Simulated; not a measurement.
{"formula": "Ti2CuZn", "space_group": "Fm-3m", "property": "orbital make-up of the electronic states", "method": {"name": "r²SCAN, with Löwdin's projections of the states", "program": "our DFT code", "known_error": "In our tests on 61 crystals, our DFT code and VASP agreed within 0.05 eV on a centre and 1 point on a share nine times in ten, but another choice of orbitals often changes a share by 10 to 60% of itself, and typically moves a centre by 0.1 eV, or by 0.3 for an early metal's d and 0.7 for a metal's p."}, "notes": ["Our DFT code projects the states on free atoms' orbitals, made orthogonal by Löwdin's method, and our own script averages over energy, so counts and shares are approximate.", "A shell's centre is the mean energy of the middle 80% of its filled states, over all its element's atoms, and its marks are the means around their 10% and 90% points. Its count includes its share of the bonds, so a formally empty shell has one too.", "In our tests against measurement (in arXiv:1505.05245 and arXiv:2007.11150), r²SCAN put the d states of Zn and Cd 1.6 to 3.2 eV too high.", "Energies are from the Fermi level, and states are counted down to −12 eV, or −17 for Ti 3d and Zn 3d. A shell may have gaps between its marks, so its centre is a mean and needn't be a level. Weight in a distant band can pull a mark far out, and the centre too.", "Densities of states are of both spins, and are converged to about 5%, except beside narrow peaks and in dips. Those at the Fermi level are averaged over about 0.1 eV, so beside a steep edge they take in its tail.", "The rest of the states lies in shells that aren't named, such as most elements' outer s, or in no orbital, as between the atoms. Most metals' empty p shells aren't projected on, so their neighbours' counts and shares take in part of that weight.", "The remaining notes are on the crystal's structure and ground state.", "r²SCAN can give a metal moments that are too large, or that the real one lacks, and can choose the wrong order."], "structure": {"cell": {"a": 6.206}, "sites": [["Ti", "8c", 0.25, 0.25, 0.25], ["Cu", "4a", 0, 0, 0], ["Zn", "4b", 0.5, 0.5, 0.5]], "relaxed_in": "r²SCAN", "starting_structure": "a calculated one from the Alexandria database"}, "values": {"filled_shells": {"Ti 3d": {"electrons_per_atom": 3.1, "centre_eV": -1.69, "lower_mark_eV": -4.4, "upper_mark_eV": -0.4}, "Cu 3d": {"electrons_per_atom": 9.6, "centre_eV": -3.47, "lower_mark_eV": -3.9, "upper_mark_eV": -2.6}, "Zn 3d": {"electrons_per_atom": 9.9, "centre_eV": -7.44, "lower_mark_eV": -7.5, "upper_mark_eV": -7.4}}, "states_at_the_fermi_level_per_eV_per_atom": 0.79, "mean_states_per_eV_per_atom_in_ranges_from_the_fermi_level": {"−1.5 to 0 eV": 0.83, "−0.3 to 0 eV": 0.58, "0 to 0.3 eV": 0.87, "0 to 1.5 eV": 1.08}, "shares_at_the_fermi_level_percent": {"Ti 3d": 76, "Cu 3d": 5, "Zn 3d": 1, "the rest": 19}, "states_at_the_fermi_level_per_eV_per_atom_of_its_element": {"Ti 3d": 1.2, "Cu 3d": 0.16, "Zn 3d": 0.017}}, "ground_state": {"method": "r²SCAN", "program": "our DFT code", "energy_above_hull_meV_per_atom": 61, "magnetic_order": "ferromagnetic"}, "notes_on_the_results": {"notes": ["Within 1.5 eV of the Fermi level the density of states, per eV and atom and averaged over about 0.1 eV, is highest (1.63) at the upper end of that range. Within 1.5 eV of the Fermi level it is lowest (0.41) at −0.30 eV.", "The remaining notes are on the crystal's structure and ground state.", "The search of magnetic orders also led to another form, with space group I4/mmm and 14.80 Å³ per atom, which is 19 meV per atom lower, and which the energy above the hull doesn't count."]}, "run_times": {"this_property": ["Our DFT code, r²SCAN single point with density of states (4 atoms, 10×10×10 k-mesh, 18×18×18 k-mesh for the density of states, spin-polarised): 34 s on 4 vCPUs (Intel Xeon)."]}}